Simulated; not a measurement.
{"property": "hyperfine couplings of a paramagnetic defect, as ESR and ENDOR would see them", "host": "monoclinic HfO₂", "formula": "HfO2", "defect": "In on a site of Hf next to an interstitial Li", "symbol": "In_Hf–Li_i", "charge": 1, "spin_S": "1/2", "method": "Every coupling is calculated by DFT, and not measured, in the plane-wave PAW program VASP 6.6.1 (a patched build), with the tensors as in Szász, Hornos, Marsman and Gali (Phys. Rev. B 88, 075202). Each is under its method's name: the screened hybrid HSE06; DD-PBE0, an unscreened hybrid with a share of 1/ε∞ = 0.22 of exact exchange (with ε∞ from r²SCAN in our DFT code); the meta-GGA r²SCAN; or the GGA PBEsol. With less exact exchange a trapped carrier tends to spread further. The cell has 144 sites, on r²SCAN's lattice from our DFT code, with the Γ point alone, a cutoff of 435 eV and the PAW files Hf_sv, In_d, Li_sv_GW and O. The starting structure and the spin came from an earlier search over sites, shapes and spins, in r²SCAN and HSE06 in our DFT code. HSE06 relaxed it at that spin, aiming at forces under 0.05 eV/Å. Each method was then made self-consistent at that one structure and spin, from HSE06's orbitals. The contact term includes VASP's perturbative term for the core's polarisation at O, which VASP finds with a GGA's potential in every method. It leaves out the frozen core's polarisation at Hf and In. No quadrupole coupling is given for Hf, as the field gradient there depends too much on the PAW file or on spin–orbit coupling. The calculation is scalar-relativistic, with no spin–orbit coupling, and so has no g shift and no orbital term. It has no vibrations either. Nuclear spins, moments and abundances are from EasySpin's table, after Stone (IAEA INDC(NDS)-0658 and 0650).", "lab_check": "For nuclei other than transition-metal guests' own, the method passed its check against 73 measured couplings of 45 centres: HSE06's median error in a coupling's size was 7%, with 65 within 30%. DD-PBE0's was 7%, r²SCAN's 10% and PBEsol's 19%. HSE06's median error in 16 measured quadrupole couplings' sizes was 8%, and 58 of 71 centres had the point group of their source's model. Signs weren't checked, and many of the measured values were read from abstracts or from others' tables. Another 8 measured centres have no finished calculation.", "known_error": "In tests in HSE06 on a few centres, the largest coupling of the atom with the most spin changed by up to 7% in a cell twice as large (5 centres, in SiC, AlN, Si₃N₄ and HfO₂), by up to 3% with a higher cutoff and finer grids (9 centres), and by under 1% when relaxed further (10). In the first two of those tests, weaker couplings changed by up to 11% and 6%. All of those were at the Γ point. For five more centres in smaller cells of InGaZnO₄, In₂O₃ and ZnO, three of them at a mean-value point, the higher cutoff and finer grids changed none by over 4%. In narrower gaps the spin reaches further, and the errors are larger: for Se⁺ in Si, in PBEsol, 512 sites on a mesh changed the nearest Si's coupling by about 20%, and a weaker one by over a factor of two. Each PAW file was tested on a few small radicals or free ions, against all-electron X2C in PySCF in the same functional, with the coupling's operator by our own code. Each isotope below has VASP's error in a for the worst test with s-like spin, and for the worst with pure p or d spin, whose a comes from polarisation alone, where there was such a test. Those errors are percentages of the all-electron HSE06 value, and a positive one lies on the side away from zero. With p or d spin, much of r²SCAN's and PBEsol's difference from HSE06 in a is this error in the core's treatment, so b and the atoms' spins compare the functionals more fairly. The field gradients weren't tested in that way. Quadrupole couplings of B, Zn, Ga, Ge and In may be somewhat off. Searching 61 defects again, with three times the random moves, found a lower state at 7 of their 183 stable charges (4%).", "definitions": "Couplings are for H = S·A·I, with the state's whole spin S, and include the sign of the isotope's magnetic moment. The isotropic part a is the contact term. The axial part b is half of the dipolar principal value of largest size, so an axial tensor has a + 2b along its axis and a − b across it. At g = 2, 28.0 MHz splits a line by 1 mT. Vzz is the electric field gradient's principal value of largest size, and η is |Vxx − Vyy|/|Vzz|. In the methods other than HSE06, b and Vzz are from the principal values whose axes lie nearest to HSE06's. An atom's spin is the net spin, in electrons, of all the space that is nearer to it than to any other atom, so a vacancy's is shared among its neighbours. The parts by angular momentum are those within its PAW sphere, which misses much of a diffuse orbital and can take in some of a neighbour's. Places are in Å from the defect's middle. They and the axes are in the Cartesian frame of the primitive cell below. A small v is a vacancy.", "notes": ["The quadrupole coupling of Li may be somewhat too large. "], "structure_in_HSE06": {"in_words": "One Li lies between the sites, with 5 O at 1.84 to 2.13 Å, 1 In at 2.36 Å and 1 Hf at 2.62 Å. One In lies on a 7-fold site of Hf, with 7 O at 2.11 to 2.46 Å and 1 Li at 2.36 Å. Those two atoms are 2.36 Å apart.", "atoms_as_element_x_y_z_spin": ["Li -0.69 -0.20 0.94 0.00", "In 0.69 0.20 -0.94 0.00", "O -1.58 -1.67 1.58 0.00", "O -1.03 0.80 2.53 0.00", "O -0.60 1.66 0.00 0.02", "O 2.19 1.41 -1.81 0.01", "O 1.17 -1.21 0.70 0.00", "O -1.20 -0.83 -1.03 0.02", "O 1.72 -1.38 -1.99 0.00", "O -0.19 0.90 -2.92 0.44", "O 1.78 1.33 0.95 0.00", "Hf -2.87 -0.22 2.38 0.00", "Hf 0.17 2.39 1.86 0.00", "Hf 0.14 -2.83 1.89 0.00", "O 0.78 -1.34 3.29 0.00", "O 0.16 1.61 -5.12 0.49"]}, "spin_on_all_atoms_by_element": {"HSE06": {"Hf": -0.04, "In": 0.0, "Li": 0.0, "O": 1.04}, "DD-PBE0": {"Hf": -0.04, "In": 0.0, "Li": 0.0, "O": 1.03}, "r²SCAN": {"Hf": -0.04, "In": 0.0, "Li": 0.0, "O": 1.04}, "PBEsol": {"Hf": -0.03, "In": 0.01, "Li": 0.0, "O": 1.03}}, "isotopes": {"¹¹⁵In": {"I": "9/2", "γ/2π_MHz/T": 9.386, "Q_barn": 0.77, "natural_abundance_percent": 95.71, "tests_on_radicals": {"with s-like spin": {"all_electron_a_in_HSE06_MHz": 3007, "VASP's_error_percent": {"HSE06": -3, "r²SCAN": 0, "PBEsol": 1}}, "with pure p spin": {"all_electron_a_in_HSE06_MHz": -489, "VASP's_error_percent": {"HSE06": -3, "r²SCAN": 2, "PBEsol": -2}}, "VASP's_error_in_b_in_HSE06_percent": 0}}, "⁷Li": {"I": "3/2", "γ/2π_MHz/T": 16.548, "Q_barn": -0.04, "natural_abundance_percent": 92.41, "tests_on_radicals": {"with s-like spin": {"all_electron_a_in_HSE06_MHz": 385, "VASP's_error_percent": {"HSE06": -5, "r²SCAN": -7, "PBEsol": -4}}}}, "¹⁷O": {"I": "5/2", "γ/2π_MHz/T": -5.774, "Q_barn": -0.0256, "natural_abundance_percent": 0.038, "tests_on_radicals": {"with s-like spin": {"all_electron_a_in_HSE06_MHz": -275, "VASP's_error_percent": {"HSE06": 3, "r²SCAN": 15, "PBEsol": 6}}, "with pure p spin": {"all_electron_a_in_HSE06_MHz": -58.8, "VASP's_error_percent": {"HSE06": 5, "r²SCAN": 69, "PBEsol": 19}}, "VASP's_error_in_b_in_HSE06_percent": 2}}, "¹⁷⁷Hf": {"I": "7/2", "γ/2π_MHz/T": 1.728, "Q_barn": 3.37, "natural_abundance_percent": 18.6, "tests_on_radicals": {"with pure d spin": "none", "with s-like spin": {"all_electron_a_in_HSE06_MHz": 511, "VASP's_error_percent": {"HSE06": 10, "r²SCAN": 10, "PBEsol": 12}}, "VASP's_error_in_b_in_HSE06_percent": -7}}}, "about_the_shells": "No symmetry was imposed on the runs. The approximate point group has those of the crystal's operations that keep the nearby atoms within 0.07 Å (0.2 Å in a flexible network, if its bonds match), and the main spins and their couplings within 15%, in HSE06 or on a mesh if one was run. Spins and tensors are averaged over it, since the supercell and its k-point often have less symmetry than the defect. Where they split like nuclei by more than that, the group found is too low. A shell is the nuclei of one element that lie about as far from the defect's middle and whose principal values match within about 5% of the largest, by symmetry or by chance. Its values are their mean, and its place, neighbours and axis are those of one of them. Only the defect's own atoms, those with the most spin and the most strongly coupled are given, and none that lies nearly as close to the defect's image in the next cell. The values are for one frozen structure, whose spin can be gathered on fewer atoms than ESR finds. A real centre that hops or tunnels between like distortions shows their average, and one on another of the host's sites may differ.", "approximate_point_group": "C1", "shells": [{"nucleus": "¹¹⁵In", "count": 1, "role": "the defect's own", "place_Å": "0.69 0.20 -0.94", "from_the_nearest_atom_with_the_most_spin_Å": 4.44, "neighbours": "7 O at 2.11 to 2.46 Å and 1 Li at 2.36 Å", "spin_on_each_atom": {"HSE06": 0.003, "DD-PBE0": 0.004, "r²SCAN": 0.003, "PBEsol": 0.005}, "spin_in_its_sphere_in_HSE06": {"s": -0.005, "d": 0.008}, "isotropic_a_MHz": {"HSE06": -136, "DD-PBE0": -133, "r²SCAN": -130, "PBEsol": -79.6}, "axial_b_MHz": {"HSE06": 6.4, "DD-PBE0": 6.47, "r²SCAN": 5.74, "PBEsol": 5.62}, "principal_values_in_HSE06_MHz": [-144, -142, -124], "axis_of_b_in_HSE06": "0.36 -0.32 0.88", "quadrupole_coupling_eQVzz/h_MHz": {"HSE06": 180, "DD-PBE0": 179, "r²SCAN": 167, "PBEsol": 159}, "η_in_HSE06": 0.63}, {"nucleus": "⁷Li", "count": 1, "role": "the defect's own", "place_Å": "-0.69 -0.20 0.94", "from_the_nearest_atom_with_the_most_spin_Å": 6.38, "neighbours": "5 O at 1.84 to 2.13 Å, 1 In at 2.36 Å and 1 Hf at 2.62 Å", "spin_on_each_atom": {"HSE06": 0.0, "DD-PBE0": 0.0, "r²SCAN": 0.0, "PBEsol": 0.0}, "isotropic_a_MHz": {"HSE06": -0.14, "DD-PBE0": -0.14, "PBEsol": -0.22}, "axial_b_MHz": {"HSE06": 0.29, "DD-PBE0": 0.29, "r²SCAN": 0.28, "PBEsol": 0.25}, "principal_values_in_HSE06_MHz": [-0.49, 0.45, -0.38], "axis_of_b_in_HSE06": "-0.12 -0.28 0.95", "quadrupole_coupling_eQVzz/h_MHz": {"HSE06": -0.28, "DD-PBE0": -0.28, "r²SCAN": -0.27, "PBEsol": -0.25}, "η_in_HSE06": 0.76}, {"nucleus": "¹⁷O", "count": 1, "role": "the one with the most spin in HSE06", "place_Å": "0.16 1.61 -5.12", "neighbours": "3 Hf at 2.13 to 2.16 Å and 1 O at 2.33 Å", "spin_on_each_atom": {"HSE06": 0.486, "DD-PBE0": 0.479, "r²SCAN": 0.437, "PBEsol": 0.373}, "spin_in_its_sphere_in_HSE06": {"s": 0.01, "p": 0.41}, "isotropic_a_MHz": {"HSE06": -53.7, "DD-PBE0": -50.3, "r²SCAN": -70.6, "PBEsol": -28.6}, "core's_part_of_a_in_HSE06_MHz": 66.4, "axial_b_MHz": {"HSE06": -77.8, "DD-PBE0": -76.6, "r²SCAN": -69.9, "PBEsol": -57.5}, "principal_values_in_HSE06_MHz": [-209, 24.6, 23.6], "axis_of_b_in_HSE06": "-0.32 -0.51 0.80", "quadrupole_coupling_eQVzz/h_MHz": {"HSE06": -8.11, "DD-PBE0": -7.99, "r²SCAN": -7.1, "PBEsol": -5.65}, "η_in_HSE06": 0.22}, {"nucleus": "¹⁷O", "count": 1, "place_Å": "-0.19 0.90 -2.92", "from_the_nearest_atom_with_the_most_spin_Å": 2.33, "neighbours": "2 Hf at 2.07 to 2.11 Å, 1 In at 2.28 Å and 1 O at 2.33 Å", "spin_on_each_atom": {"HSE06": 0.436, "DD-PBE0": 0.432, "r²SCAN": 0.398, "PBEsol": 0.344}, "spin_in_its_sphere_in_HSE06": {"s": 0.009, "p": 0.373}, "isotropic_a_MHz": {"HSE06": -51.5, "DD-PBE0": -48.0, "r²SCAN": -66.6, "PBEsol": -28.0}, "core's_part_of_a_in_HSE06_MHz": 60.3, "axial_b_MHz": {"HSE06": -70.4, "DD-PBE0": -69.7, "r²SCAN": -64.1, "PBEsol": -53.2}, "principal_values_in_HSE06_MHz": [-192, 19.6, 18.2], "axis_of_b_in_HSE06": "-0.07 -0.01 1.00", "quadrupole_coupling_eQVzz/h_MHz": {"HSE06": -8.53, "DD-PBE0": -8.45, "r²SCAN": -7.57, "PBEsol": -6.33}, "η_in_HSE06": 0.37}, {"nucleus": "¹⁷⁷Hf", "count": 1, "place_Å": "1.08 2.48 -3.36", "from_the_nearest_atom_with_the_most_spin_Å": 2.16, "neighbours": "7 O at 2.07 to 2.19 Å", "spin_on_each_atom": {"HSE06": -0.018, "DD-PBE0": -0.017, "r²SCAN": -0.015, "PBEsol": -0.011}, "spin_in_its_sphere_in_HSE06": {"s": -0.001, "p": -0.001, "d": -0.018}, "isotropic_a_MHz": {"HSE06": -20.7, "DD-PBE0": -20.0, "r²SCAN": -18.7, "PBEsol": -14.8}, "axial_b_MHz": {"HSE06": -0.77, "DD-PBE0": -0.73, "r²SCAN": -0.6, "PBEsol": -0.36}, "principal_values_in_HSE06_MHz": [-22.2, -20.7, -19.1]}, {"nucleus": "¹⁷O", "count": 1, "place_Å": "0.65 0.92 -7.77", "from_the_nearest_atom_with_the_most_spin_Å": 2.78, "neighbours": "3 Hf at 2.04 to 2.12 Å", "spin_on_each_atom": {"HSE06": 0.028, "DD-PBE0": 0.029, "r²SCAN": 0.044, "PBEsol": 0.053}, "spin_in_its_sphere_in_HSE06": {"s": 0.001, "p": 0.026}, "isotropic_a_MHz": {"HSE06": -3.93, "DD-PBE0": -3.76, "r²SCAN": -6.87, "PBEsol": -3.22}, "core's_part_of_a_in_HSE06_MHz": 4.23, "axial_b_MHz": {"HSE06": -5.05, "DD-PBE0": -5.25, "r²SCAN": -7.48, "PBEsol": -8.52}, "principal_values_in_HSE06_MHz": [-14.0, 1.26, 0.99], "axis_of_b_in_HSE06": "-0.34 0.62 0.71", "quadrupole_coupling_eQVzz/h_MHz": {"HSE06": 0.66, "DD-PBE0": 0.67, "r²SCAN": 0.8, "PBEsol": 0.83}, "η_in_HSE06": 0.7}, {"nucleus": "¹⁷O", "count": 1, "place_Å": "-1.20 -0.83 -1.03", "from_the_nearest_atom_with_the_most_spin_Å": 4.95, "neighbours": "2 Hf at 2.06 to 2.13 Å, 1 Li at 2.13 Å and 1 In at 2.15 Å", "spin_on_each_atom": {"HSE06": 0.023, "DD-PBE0": 0.024, "r²SCAN": 0.027, "PBEsol": 0.028}, "spin_in_its_sphere_in_HSE06": {"s": 0.001, "p": 0.021}, "isotropic_a_MHz": {"HSE06": -4.46, "DD-PBE0": -4.33, "r²SCAN": -5.41, "PBEsol": -3.58}, "core's_part_of_a_in_HSE06_MHz": 3.48, "axial_b_MHz": {"HSE06": -4.21, "DD-PBE0": -4.3, "r²SCAN": -4.68, "PBEsol": -4.53}, "principal_values_in_HSE06_MHz": [-12.9, -0.28, -0.23], "axis_of_b_in_HSE06": "0.61 0.68 -0.40", "quadrupole_coupling_eQVzz/h_MHz": {"HSE06": -2.33, "DD-PBE0": -2.32, "r²SCAN": -2.19, "PBEsol": -2.16}, "η_in_HSE06": 0.98}, {"nucleus": "¹⁷⁷Hf", "count": 1, "place_Å": "-1.96 -0.24 -2.93", "from_the_nearest_atom_with_the_most_spin_Å": 3.56, "neighbours": "7 O at 2.05 to 2.24 Å", "spin_on_each_atom": {"HSE06": -0.006, "DD-PBE0": -0.005, "r²SCAN": -0.006, "PBEsol": -0.004}, "spin_in_its_sphere_in_HSE06": {"d": -0.006}, "isotropic_a_MHz": {"HSE06": -11.9, "DD-PBE0": -11.6, "r²SCAN": -11.9, "PBEsol": -9.43}, "axial_b_MHz": {"HSE06": -0.46, "DD-PBE0": -0.45, "r²SCAN": -0.4, "PBEsol": -0.31}, "principal_values_in_HSE06_MHz": [-12.8, -11.5, -11.3], "axis_of_b_in_HSE06": "0.82 0.57 0.04"}], "agreement_between_methods": {"about": "Each is against HSE06. The overlap is 1 − Σ|s − s′|/Σ(|s| + |s′|) over all atoms, and is 1 where their spins are the same. The counts and the mean are over the shells above that have a principal value of 5 MHz or more in HSE06, and the mean is of the changes' sizes, in the principal value whose axis lies nearest to that of HSE06's largest. DD-PBE0 has nearly HSE06's share of exact exchange in this host, so their agreement is little test.", "DD-PBE0": {"overlap_of_the_atoms'_spins": 0.99, "shells_with_the_same_sign_of_a": "7 of 7", "same_strongest_shell": true, "mean_change_in_the_largest_principal_value_percent": 2}, "r²SCAN": {"overlap_of_the_atoms'_spins": 0.92, "shells_with_the_same_sign_of_a": "7 of 7", "same_strongest_shell": true, "mean_change_in_the_largest_principal_value_percent": 13}, "PBEsol": {"overlap_of_the_atoms'_spins": 0.81, "shells_with_the_same_sign_of_a": "7 of 7", "same_strongest_shell": true, "mean_change_in_the_largest_principal_value_percent": 28}}, "host_crystal": {"space_group": "P2_1/c", "primitive_cell_Å": ["5.1136 0.0000 -0.0068", "0.0000 5.1816 0.0000", "-0.8647 0.0000 5.2237"], "supercell_matrix": [[-1, 2, -1], [1, 2, 1], [2, -1, -1]], "nearest_image_Å": 12.4}, "run_times": ["a rough start in PBEsol or PBEsol+U, an HSE06 relaxation, and the couplings in HSE06 and then in the three other methods, in VASP (145 atoms): 8,946 s on 16 vCPUs (AMD EPYC)."]}